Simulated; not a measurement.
{"formula": "Sr2HoRuO6", "space_group": "P2_1/c", "property": "infrared spectrum", "method": {"name": "r²SCAN, from the harmonic vibrations at Γ and the Born charges, with those charges from Berry phases, and with the electronic permittivity in HSE06", "program": "our DFT code", "known_error": "In our tests of r²SCAN on 200 measured infrared and Raman lines of 41 crystals, half of the frequencies were within 1.6% and nine in ten within 7%, soft ones worst, but no intensity was compared with a measurement; none of those tests used our PAW files with 4f in the core or was on a magnet."}, "notes": ["In our tests HSE06's electronic permittivity was 5% below the measured one in MnO, and 7 to 25% below PBEsol+U's in four oxides.", "By symmetry, the optical modes are 12Ag + 12Bg, seen in Raman spectra alone; and 17Au + 16Bu, seen in infrared spectra alone.", "Only a few kinds of bond are examined in naming a mode's motion, so it may also stretch others.", "The lines are at their harmonic, transverse frequencies. Stability away from Γ wasn't calculated. Intensities are areas, averaged over directions and for a mole of the formula as it's written. A relative one has the largest as 100, and is null where symmetry forbids the line. Brackets give the direction of the field that is absorbed. Only the main shares of the kinetic energy are given.", "The remaining notes are on the crystal's structure and ground state.", "Ho is calculated as trivalent, with its 4f electrons held in the core, so their moment and levels are left out. Its PAW file is pslibrary's, regenerated with an added f projector that was set by agreement with VASP.", "r²SCAN can choose the wrong magnetic order, or give one to a crystal that really has none."], "caution": "Some of these results are doubtful; see the notes after them.", "structure": {"cell": {"a": 5.757, "b": 5.79, "c": 9.953, "beta": 125.02}, "sites": [["Sr", "4e", 0.2579, 0.0323, 0.7508], ["Ho", "2a", 0, 0, 0], ["Ru", "2d", 0.5, 0, 0.5], ["O", "4e", 0.1955, 0.0161, 0.2659], ["O", "4e", 0.2687, 0.7015, 0.0366], ["O", "4e", 0.3392, 0.2303, 0.038]], "relaxed_in": "r²SCAN", "starting_structure": "a measured one from the Crystallography Open Database"}, "values": {"infrared_active_lines": 33, "strongest_line_cm-1": 526, "its_intensity_km_per_mol": 2159, "total_intensity_km_per_mol": 12350, "highest_polar_longitudinal_frequency_cm-1": 734, "lines": [{"frequency_cm-1": 84, "symmetry": "Au (∥ b)", "relative_intensity": 0, "raman_active": false, "kinetic_energy": "Sr 45%, Ho 35%"}, {"frequency_cm-1": 89, "symmetry": "Bu (⊥ b)", "relative_intensity": 0, "raman_active": false, "kinetic_energy": "Ho 50%, Sr 39%"}, {"frequency_cm-1": 94, "symmetry": "Ag", "relative_intensity": null, "raman_active": true, "kinetic_energy": "Sr 81%, O 19%"}, {"frequency_cm-1": 102, "symmetry": "Au (∥ b)", "relative_intensity": 0, "raman_active": false, "kinetic_energy": "Sr 78%, Ho 18%"}, {"frequency_cm-1": 110, "symmetry": "Bg", "relative_intensity": null, "raman_active": true, "kinetic_energy": "Sr 94%"}, {"frequency_cm-1": 113, "symmetry": "Ag", "relative_intensity": null, "raman_active": true, "kinetic_energy": "Sr 54%, O 46%"}, {"frequency_cm-1": 118, "symmetry": "Bu (⊥ b)", "relative_intensity": 2, "raman_active": false, "kinetic_energy": "Sr 44%, Ru 30%, O 16%"}, {"frequency_cm-1": 122, "symmetry": "Au (∥ b)", "relative_intensity": 2, "raman_active": false, "kinetic_energy": "Sr 41%, Ru 25%, Ho 24%"}, {"frequency_cm-1": 123, "symmetry": "Au (∥ b)", "relative_intensity": 0, "raman_active": false, "kinetic_energy": "Ho 64%, Ru 17%"}, {"frequency_cm-1": 130, "symmetry": "Ag", "relative_intensity": null, "raman_active": true, "kinetic_energy": "Sr 96%"}, {"frequency_cm-1": 132, "symmetry": "Bu (⊥ b)", "relative_intensity": 7, "raman_active": false, "kinetic_energy": "Sr 63%, Ho 19%"}, {"frequency_cm-1": 136, "symmetry": "Bg", "relative_intensity": null, "raman_active": true, "kinetic_energy": "Sr 71%, O 29%"}, {"frequency_cm-1": 140, "symmetry": "Bg", "relative_intensity": null, "raman_active": true, "kinetic_energy": "O 76%, Sr 24%", "motion": "turns RuO₆ groups"}, {"frequency_cm-1": 142, "symmetry": "Au (∥ b)", "relative_intensity": 5, "raman_active": false, "kinetic_energy": "Sr 62%, Ho 19%"}, {"frequency_cm-1": 145, "symmetry": "Bu (⊥ b)", "relative_intensity": 4, "raman_active": false, "kinetic_energy": "Sr 62%, Ho 23%"}, {"frequency_cm-1": 147, "symmetry": "Bg", "relative_intensity": null, "raman_active": true, "kinetic_energy": "O 67%, Sr 33%", "motion": "turns RuO₆ groups"}, {"frequency_cm-1": 155, "symmetry": "Bg", "relative_intensity": null, "raman_active": true, "kinetic_energy": "Sr 66%, O 34%"}, {"frequency_cm-1": 168, "symmetry": "Ag", "relative_intensity": null, "raman_active": true, "kinetic_energy": "Sr 60%, O 40%"}, {"frequency_cm-1": 187, "symmetry": "Au (∥ b)", "relative_intensity": 23, "raman_active": false, "kinetic_energy": "O 37%, Ho 36%, Ru 26%"}, {"frequency_cm-1": 193, "symmetry": "Bu (⊥ b)", "relative_intensity": 28, "raman_active": false, "kinetic_energy": "Ho 51%, O 34%"}, {"frequency_cm-1": 197, "symmetry": "Bu (⊥ b)", "relative_intensity": 37, "raman_active": false, "kinetic_energy": "Ho 46%, O 35%, Ru 16%"}, {"frequency_cm-1": 203, "symmetry": "Bu (⊥ b)", "relative_intensity": 10, "raman_active": false, "kinetic_energy": "O 36%, Ho 27%, Ru 23%"}, {"frequency_cm-1": 204, "symmetry": "Au (∥ b)", "relative_intensity": 11, "raman_active": false, "kinetic_energy": "Ru 34%, Ho 33%, O 33%", "motion": "shifts RuO₆ groups"}, {"frequency_cm-1": 212, "symmetry": "Au (∥ b)", "relative_intensity": 2, "raman_active": false, "kinetic_energy": "O 39%, Ho 27%, Ru 17%"}, {"frequency_cm-1": 220, "symmetry": "Ag", "relative_intensity": null, "raman_active": true, "kinetic_energy": "O 96%", "motion": "turns RuO₆ groups"}, {"frequency_cm-1": 242, "symmetry": "Ag", "relative_intensity": null, "raman_active": true, "kinetic_energy": "O 96%", "motion": "turns RuO₆ groups"}, {"frequency_cm-1": 266, "symmetry": "Bg", "relative_intensity": null, "raman_active": true, "kinetic_energy": "O 91%", "motion": "turns RuO₆ groups"}, {"frequency_cm-1": 267, "symmetry": "Au (∥ b)", "relative_intensity": 0, "raman_active": false, "kinetic_energy": "O 93%", "motion": "bends RuO₆ groups"}, {"frequency_cm-1": 268, "symmetry": "Au (∥ b)", "relative_intensity": 0, "raman_active": false, "kinetic_energy": "O 88%", "motion": "bends RuO₆ groups"}, {"frequency_cm-1": 277, "symmetry": "Bu (⊥ b)", "relative_intensity": 1, "raman_active": false, "kinetic_energy": "O 92%", "motion": "bends RuO₆ groups"}, {"frequency_cm-1": 289, "symmetry": "Bu (⊥ b)", "relative_intensity": 0, "raman_active": false, "kinetic_energy": "O 89%", "motion": "bends RuO₆ groups"}, {"frequency_cm-1": 308, "symmetry": "Au (∥ b)", "relative_intensity": 5, "raman_active": false, "kinetic_energy": "O 91%", "motion": "bends RuO₆ groups"}, {"frequency_cm-1": 327, "symmetry": "Ag", "relative_intensity": null, "raman_active": true, "kinetic_energy": "O 99%", "motion": "bends RuO₆ groups"}, {"frequency_cm-1": 333, "symmetry": "Bu (⊥ b)", "relative_intensity": 0, "raman_active": false, "kinetic_energy": "O 90%", "motion": "bends RuO₆ groups"}, {"frequency_cm-1": 349, "symmetry": "Au (∥ b)", "relative_intensity": 37, "raman_active": false, "kinetic_energy": "Ru 52%, O 46%", "motion": "bends RuO₆ groups"}, {"frequency_cm-1": 353, "symmetry": "Bg", "relative_intensity": null, "raman_active": true, "kinetic_energy": "O 98%", "motion": "bends RuO₆ groups"}, {"frequency_cm-1": 359, "symmetry": "Bu (⊥ b)", "relative_intensity": 41, "raman_active": false, "kinetic_energy": "O 51%, Ru 46%", "motion": "bends RuO₆ groups"}, {"frequency_cm-1": 366, "symmetry": "Bu (⊥ b)", "relative_intensity": 51, "raman_active": false, "kinetic_energy": "O 56%, Ru 42%", "motion": "bends RuO₆ groups"}, {"frequency_cm-1": 382, "symmetry": "Bu (⊥ b)", "relative_intensity": 3, "raman_active": false, "kinetic_energy": "O 66%, Ru 29%", "motion": "bends RuO₆ groups"}, {"frequency_cm-1": 386, "symmetry": "Bg", "relative_intensity": null, "raman_active": true, "kinetic_energy": "O 99%", "motion": "bends RuO₆ groups"}, {"frequency_cm-1": 395, "symmetry": "Ag", "relative_intensity": null, "raman_active": true, "kinetic_energy": "O 100%", "motion": "bends RuO₆ groups"}, {"frequency_cm-1": 395, "symmetry": "Au (∥ b)", "relative_intensity": 2, "raman_active": false, "kinetic_energy": "O 69%, Ru 27%", "motion": "bends RuO₆ groups"}, {"frequency_cm-1": 401, "symmetry": "Ag", "relative_intensity": null, "raman_active": true, "kinetic_energy": "O 100%", "motion": "bends RuO₆ groups"}, {"frequency_cm-1": 427, "symmetry": "Bg", "relative_intensity": null, "raman_active": true, "kinetic_energy": "O 100%", "motion": "bends RuO₆ groups"}, {"frequency_cm-1": 429, "symmetry": "Au (∥ b)", "relative_intensity": 0, "raman_active": false, "kinetic_energy": "O 85%", "motion": "bends RuO₆ groups"}, {"frequency_cm-1": 522, "symmetry": "Bu (⊥ b)", "relative_intensity": 9, "raman_active": false, "kinetic_energy": "O 91%", "motion": "stretches Ru–O antisymmetrically"}, {"frequency_cm-1": 526, "symmetry": "Au (∥ b)", "relative_intensity": 100, "raman_active": false, "kinetic_energy": "O 93%", "motion": "stretches Ru–O antisymmetrically"}, {"frequency_cm-1": 536, "symmetry": "Au (∥ b)", "relative_intensity": 4, "raman_active": false, "kinetic_energy": "O 91%", "motion": "stretches Ru–O antisymmetrically"}, {"frequency_cm-1": 536, "symmetry": "Bu (⊥ b)", "relative_intensity": 96, "raman_active": false, "kinetic_energy": "O 93%", "motion": "stretches Ru–O antisymmetrically"}, {"frequency_cm-1": 541, "symmetry": "Bu (⊥ b)", "relative_intensity": 89, "raman_active": false, "kinetic_energy": "O 94%", "motion": "stretches Ru–O antisymmetrically"}, {"frequency_cm-1": 554, "symmetry": "Au (∥ b)", "relative_intensity": 0, "raman_active": false, "kinetic_energy": "O 84%, Ru 16%", "motion": "stretches Ru–O antisymmetrically"}, {"frequency_cm-1": 571, "symmetry": "Bg", "relative_intensity": null, "raman_active": true, "kinetic_energy": "O 100%", "motion": "stretches Ru–O antisymmetrically"}, {"frequency_cm-1": 573, "symmetry": "Ag", "relative_intensity": null, "raman_active": true, "kinetic_energy": "O 100%", "motion": "stretches Ru–O antisymmetrically"}, {"frequency_cm-1": 579, "symmetry": "Ag", "relative_intensity": null, "raman_active": true, "kinetic_energy": "O 100%", "motion": "stretches Ru–O antisymmetrically"}, {"frequency_cm-1": 700, "symmetry": "Bg", "relative_intensity": null, "raman_active": true, "kinetic_energy": "O 99%", "motion": "stretches Ru–O antisymmetrically"}, {"frequency_cm-1": 740, "symmetry": "Bg", "relative_intensity": null, "raman_active": true, "kinetic_energy": "O 100%", "motion": "stretches Ru–O symmetrically"}, {"frequency_cm-1": 767, "symmetry": "Ag", "relative_intensity": null, "raman_active": true, "kinetic_energy": "O 100%", "motion": "stretches Ru–O symmetrically"}]}, "ground_state": {"method": "r²SCAN", "program": "our DFT code", "energy_above_hull_meV_per_atom": 0, "magnetic_order_without_4f_moments": "antiferromagnetic"}, "notes_on_the_results": {"notes": ["The second strongest line, at 536 cm⁻¹, is 96% as strong as the strongest, so a small error could make them change places.", "The Born charges, as means over directions and each element's atoms, are 2.49 for Sr, 5.25 for Ho, 6.09 for Ru and −2.72 for O. A line's dipole needn't follow from the mean Born charges, since their principal values run from −4.77 to −1.61 for O.", "The remaining notes are on the crystal's structure and ground state.", "Without a U, the gap in r²SCAN of a compound with moments on an open d shell can be several times too narrow.", "The ground state leaves out spin–orbit coupling, which is strong on Ru, and can change or remove the moments, and with them the order and any gap."]}, "run_times": {"this_property": ["Our DFT code, r²SCAN finite-difference Γ-point phonons with their ground state (20 atoms, 90 k-points, spin-polarised): 19 min on 16 vCPUs (AMD EPYC).", "Our DFT code, r²SCAN single point with Berry-phase polarisation, 31 runs (20 atoms, 245 k-points, spin-polarised): 36 s to 2.3 min each on 16 vCPUs, summing to 41 min.", "Our DFT code, HSE06 single point (20 atoms, 36 k-points, spin-polarised): 8.9 min on 16 vCPUs (Intel Xeon).", "Our DFT code, HSE06 DFPT permittivity and Born charges with their ground state (20 atoms, 36 k-points, spin-polarised): 45 min on 32 vCPUs (Intel Xeon).", "Together these used 42 vCPU-hours."]}}